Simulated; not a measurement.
{"formula": "CrN", "space_group": "Fm-3m", "property": "each d shell's own U and V, and the gap and moments with them", "method": {"name": "linear response for U and V, starting from the crystal as relaxed in r²SCAN", "program": "dft", "settings": {"element": "Cr"}, "run_in": "PBEsol+U+V", "as_run": ["The DFT code calculated U and V by linear response in PBEsol, in the ground state's magnetic order and with no atom moved, and repeated that until they were self-consistent."], "by_quantity": ["band gap, spin moment of Cr: PBEsol with its own U and V"], "in_general": "U, the repulsion within a d shell, and V, that with the ligands' p shells, come from their occupations' response to shifted levels, self-consistently in PBEsol, on the ground state's structure and magnetic order. A U belongs to its functional and orbitals, here the 2+ ions'. Gaps missed measured ones by 0.7 eV on average. A 3d oxide's valence top can be falsely O p, as in LiCoO₂. The DFT code calculates the states, their responses and each U and V. Our own scripts take means, gaps and orbitals' shares from its outputs, and the middle of any V that it gives only as a range.", "caveats": ["U and V are calculated, but the orbitals on which they act were chosen here partly for giving gaps nearer to some measured ones, perhaps including this crystal's."]}, "notes": ["The DFT code calculated U and V by linear response in PBEsol, in the ground state's magnetic order and with no atom moved, and repeated that until they were self-consistent."], "values": {"mean_U_by_linear_response_in_eV": 6.38, "mean_V_to_the_ligands_by_linear_response_in_eV": 0.8, "band_gap_by_PBEsol+U+V_in_eV": 1.08, "largest_moment_of_an_atom_by_PBEsol+U+V_in_μB": 2.55, "d_share_of_the_valence-band_top_by_PBEsol+U+V_in_%": 6}, "structure": {"cell": {"a": 4.142}, "sites": [["Cr", "4a", 0, 0, 0], ["N", "4b", 0.5, 0.5, 0.5]], "relaxed_in": "r²SCAN", "starting_structure": "a measured one from the Crystallography Open Database"}, "notes_on_the_results": {"notes": ["U: Cr 6.38 eV. V: Cr–N 0.79 to 0.82 eV at 2.07 Å.", "Raising the d levels of one Cr atom drives electrons out of its shell at 0.242 per eV with the potential held, and at 0.0998 once the other electrons have responded. U is roughly the difference of those two rates' reciprocals.", "Occupations of the natural d orbitals, out of 1: Cr, 4.26 electrons, majority 0.99 × 3, 0.36, 0.34 and minority 0.21, 0.19, 0.07 × 3.", "Band gap: U and V give 1.08 eV, the same U alone gives 0.93 eV, and plain PBEsol gives none.", "Moments within atomic spheres, with U and V, with the same U alone and with neither, in turn: Cr 2.55, 2.58 and 2.06 μB.", "Within 0.3 eV of the k-mesh's band edges, the valence band is 92% N p and 6% Cr d, and the conduction band 93% Cr d and 5% N p. Here d is counted on the 2+ ions' orbitals."]}, "run_times": {"this_calculation": ["PBEsol+U+V self-consistent Hubbard parameters by DFPT with ground states and bands (8 atoms, 32 k-points, 8-point q-mesh, spin-polarised): 4.8 min on 16 vCPUs (Intel Xeon)."]}}